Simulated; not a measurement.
{"formula": "Sr2BiSb2", "space_group": "Immm", "property": "Mössbauer parameters", "of": {"nucleus": "121Sb"}, "method": {"name": "r²SCAN+rVV10", "program": "dft", "known_error": "In our tests its isomer shifts missed 16 measured ones by 0.5 mm/s on average, and its quadrupole couplings missed 83 measured ones of various elements, three of them Sb's, by 10% in the median."}, "notes": ["The parameters are for atoms at rest. Velocities are for the γ ray of 37.13 keV. The coupling is eQVzz, for the ground level's tabulated quadrupole moment Q of −543 mb (Stone, IAEA, INDC(NDS)-0833, 2021).", "The isomer shift is against InSb, from the density at the nucleus by a straight line that is fitted to the measured shifts of 16 sites. In our tests that line put InSb itself at +0.47 mm/s, and not at zero. How well it ranks similar crystals hasn't been tested.", "Spin–orbit coupling is left out, which can move the gradients at and beside Bi and Sb. In our tests it moved some heavy elements' by next to nothing, and Bi's in Bi₂Se₃ by over half.", "Where the asymmetry is near 1, the signs and Vzz's axis say little."], "values": {"sites": {"Sb": {"isomer_shift_mm_per_s": -0.52, "quadrupole_coupling_mm_per_s": -14.45, "Vzz_1e21_V_per_m2": 33.0, "asymmetry": 0.9, "Vzz_axis": "along b (towards a neighbouring Sb)"}}}, "structure": {"cell": {"a": 4.548, "b": 7.707, "c": 9.464}, "sites": [["Sr", "4i", 0, 0, 0.2787], ["Bi", "2b", 0, 0.5, 0.5], ["Sb", "4g", 0, 0.3, 0]], "relaxed_in": "r²SCAN+rVV10", "starting_structure": "a guess, made by putting other elements into another crystal's structure, and relaxing or resizing it with learned potentials"}, "ground_state": {"method": "r²SCAN+rVV10", "program": "dft", "energy_above_hull_meV_per_atom": 4, "magnetic_order": "none"}, "notes_on_the_results": {"notes": ["By Löwdin's projections, Sb's valence shell holds 1.59 s and 3.64 p electrons, of which the p orbital along the axis of Vzz holds 0.97 electrons, and the two across it 1.34 each on average. These counts move charge from anions to cations, so they compare only between sites with like neighbours, and to about 0.03 electron. In our tests such counts followed large changes of a gradient, but not always those of about 10%. In a few test crystals an s electron was worth about −19 mm/s of shift, and a p electron +1."]}, "run_times": {"this_property": ["r²SCAN+rVV10 single point with electric field gradients, 2 runs (5 atoms): 11 s (1,215 k-points) and 12 s (2,400 k-points) on 16 vCPUs (AMD EPYC).", "r²SCAN+rVV10 single point (5 atoms, 576 k-points): 21 s on 4 vCPUs (AMD EPYC).", "Together these used 7.5 vCPU-minutes."]}}